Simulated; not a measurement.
{"formula": "Ca2NiPd2", "space_group": "Immm", "property": "relaxed structure and formation energy", "method": {"name": "r²SCAN", "program": "dft", "known_error": "On alloys and other crystals with few anions or none in our tests, it missed measured formation enthalpies by 0.05 eV per atom and volumes by 1.5% on average. Its competing phases and elements may have used any of our builds. Put on one zero, their energies agreed within 0.13 meV per atom in nine of ten, but about one magnetic run in fifty ended in another state."}, "notes": ["A learned potential took the relaxation's first steps, and DFT finished it. No distortion of lower symmetry was looked for, except any that an order of spins or orbitals brings, so the crystal may be unstable against one.", "The hull is built from a list of measured and predicted phases of these elements, in the same method. Most of those were relaxed by a learned potential and then loosely by DFT, which in a few left the potential's cell as it was.", "In our tests the cohesive energies of 22 transition metals missed by 0.4 eV per atom on average, and a compound carries its elements' errors in proportion.", "The states at the Fermi level are averaged over about 0.1 eV.", "Our list of phases has no other structure of this formula, so none was compared."], "structure": {"cell": {"a": 4.241, "b": 5.472, "c": 8.637}, "sites": [["Ca", "4i", 0, 0, 0.3019], ["Ni", "2b", 0, 0.5, 0.5], ["Pd", "4g", 0, 0.2506, 0]], "relaxed_in": "r²SCAN", "before_relaxation": {"source": "a calculated one from the Alexandria database", "space_group": "Immm", "cell": {"a": 4.287, "b": 5.545, "c": 8.687}, "sites": [["Ca", "4i", 0, 0, 0.3013], ["Ni", "2b", 0, 0.5, 0.5], ["Pd", "4g", 0, 0.2523, 0]]}}, "values": {"formation_energy_eV_per_atom": -0.496, "energy_above_hull_meV_per_atom": 40, "cohesive_energy_eV_per_atom": 3.9, "band_gap_eV": 0.0, "states_at_fermi_level_per_eV_per_atom": 0.37, "unenhanced_sommerfeld_coefficient_mJ_per_K2_per_mol_of_atoms": 0.88, "density_g_per_cm3": 5.83, "volume_Å3_per_atom": 20.05, "magnetic_order": "none", "dimensions_of_bonding": 3, "is_polar": false, "nearest_neighbours_Å": {"Ni–Pd": 2.53, "Ca–Pd": 2.95}, "neighbours": {"Ca": "6 Pd (2 at 2.95 and 4 at 3.05 Å), 4 Ni (2 at 3.23 and 2 at 3.36 Å) and 5 Ca (1 at 3.42 and 4 at 3.58 Å)", "Ni": "4 Pd at 2.53 Å and 8 Ca (4 at 3.23 and 4 at 3.36 Å) [distorted icosahedron]", "Pd": "2 Ni at 2.53 Å, 2 Pd at 2.73 and 2.74 Å and 6 Ca (2 at 2.95 and 4 at 3.05 Å)"}, "lowest_mixture_of_other_formulas": [{"formula": "CaPd", "space_group": "Cmcm", "share_of_atoms": 0.8, "formation_energy_eV_per_atom": -0.67, "structure_is_by_analogy": true}, {"formula": "Ni", "share_of_atoms": 0.2}], "energy_above_that_mixture_meV_per_atom": 40}, "notes_on_the_results": {"notes": ["The formation energy is relative to fcc Ca, ferromagnetic fcc Ni and fcc Pd (ferromagnetic in r²SCAN, unlike the real metal; the moments lower that metal by about 10 meV per Pd atom).", "The relaxed crystal is itself among the listed phases, one from Alexandria.", "No lower state came from starting with parallel or opposed spins."]}, "run_times": {"relaxation_and_ground_state": ["The learned potential PET-OMat, first guess at the structure, which DFT may not use (5 atoms): 8 s on 4 vCPUs (Intel Xeon).", "r²SCAN single point, 13 runs: from 6 s (5 atoms, 320 k-points, light settings) to 42 s (10 atoms, 216 k-points, spin-polarised, light settings) on 4 vCPUs, summing to 3.5 min.", "r²SCAN relaxation (5 atoms, 432 k-points, 5 steps): 19 s on 4 vCPUs (Intel Xeon Platinum 8488C).", "r²SCAN single point with band energies (5 atoms, 480 k-points, bands at 331 k-points): 20 s on 4 vCPUs (Intel Xeon 6975P-C).", "Together these used 17 vCPU-minutes."]}}